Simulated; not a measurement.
{"property": "adsorption energy", "adsorbate": "PH3", "adsorbate_name": "phosphine", "adsorbate_formula": "H3P", "surface": "TiN(111), with a full layer of O in the places of the next N", "series": ["Adsorption of the hydrides of Si, P, S and Cl on TiN(111), with a full layer of O in the places of the next N, changing the element", "Adsorption of the hydrides of group 15 on TiN(111), with a full layer of O in the places of the next N, changing the element", "Adsorption of PH3 on TiN(111), changing how the surface is ended"], "definition": "The energy of the slab with one adsorbate, less those of the relaxed clean slab and the free adsorbate, so that a negative one means binding. It has no zero-point, thermal or spin–orbit term.", "method": "Plane-wave PAW DFT, with a dipole correction and Gaussian smearing of 0.2 eV, extrapolated to none. r²SCAN+rVV10 relaxed the slabs at a cutoff of 570 eV with a shifted 2×2 mesh, and their energies are single points with a shifted 3×3 mesh. rev-vdW-DF2 and vdW-DF2 each relaxed the lowest structure and its references again, with no search of its own (so a looser form may be lower in it) and with the slab scaled to its own lattice, at 510 eV (570 for vdW-DF2). The free adsorbate is in a box, at Γ with 0.01 eV of smearing. The DFT code's cutoffs are the middle of a smooth edge, and its single points have its search for lower electronic states. The slab's runs have no spin.", "slab": "The slab was cut from the bulk crystal, with 7 atomic layers, of which 4 are Ti. The lowest 3 are held at the bulk's places. A held layer of O covers its back. Its cell has 48 Ti, 36 N and 24 O, and one adsorbate on one side, which is 1.08 per nm².", "search": "The learned potential PET-MAD with D3 and another learned potential proposed poses from 208 starts and 48 further moves. DFT took a few steps in 10 trials, and went on to relax 4. The search was for the whole molecule, and didn't look for its reactions, whose products may lie much lower. Starts were put in contact, so a barrier may lie between the gas and a structure here.", "known_errors": "This sort of face wasn't checked against measurements. On others r²SCAN+rVV10 mostly bound small adsorbates too strongly, with mean errors of 23% for atoms, radicals and CO on bare metals, 31% for other molecules there and 41% on bare conducting compounds. Against the RPA on its own structures, on Cu, Ru, Mo and TiN, r²SCAN+rVV10 bound molecules more strongly by 0.42 eV on average (44%, in 38 cases), and atoms and radicals by 0.45 eV (12%, in 17). rev-vdW-DF2 did so by 21% and 13%. In 70 random cases, two searches that were at least as thorough as this one differed by over 0.05 eV in five (by up to 1.2 eV, or about 50%), and in a sixth only one of them found a minimum with the molecule whole. So a lower structure is missed in a few per cent or more. In 25 cases, 1.3 to 2 times the area moved the energy by 0.02 eV on average (1%), and 0.19 at most. On ten metallic faces two more held layers moved CO's and O's energies by 0.06 eV on average (2%), and by 0.13 at most.", "notes": ["The full, ordered layer is an idealised ending."], "adsorption_energy_eV": {"r²SCAN+rVV10": -0.19, "rev-vdW-DF2": -0.18}, "in_r²SCAN+rVV10": {"geometry": {"about": "A bond here is a distance within 0.4 Å of the sum of two covalent radii, or 0.3 Å with H.", "binding": "No atom of it is within bonding distance of the surface, and it has no ordinary hydrogen bond.", "pair_that_comes_nearest_to_a_bond_ang": {"adsorbate P to surface Ti": 3.99}, "height_of_its_lowest_P_over_the_outermost_O_ang": 2.98, "its_most_changed_bonds_free_and_adsorbed_ang": {"P–H": [[1.419, 1.42], [1.419, 1.419], [1.419, 1.419]]}, "largest_move_in_the_slab_but_for_H_ang": {"Ti": 0.01}, "shortest_distance_to_its_periodic_images_ang": 8.35}, "parts_of_the_energy_eV": {"straining_the_slab": 0.0, "straining_the_adsorbate": 0.0, "joining_the_two_in_those_shapes": -0.19}, "rVV10's_term_within_the_whole_eV": -0.14, "bader_charges_e": {"net_on_the_adsorbate's_atoms": 0.02}, "dipole_of_the_free_adsorbate_debye": 0.64, "work_function_clean_and_covered_eV": [5.64, 5.54], "d_band_centre_of_the_clean_site_from_the_fermi_level_eV": {"Ti": 0.69}, "vibrations": {"about": "Harmonic and unscaled. The slab is fixed. Modes against the surface are rough, and those under 100 cm⁻¹ aren't listed.", "free_per_cm": [2404, 2403, 2392, 1132, 1132, 1000], "adsorbed_per_cm": [2402, 2398, 2386, 1130, 1125, 994, 175, 161], "change_of_zero_point_energy_on_adsorption_eV": 0.03}, "other_relaxed_structures": [{"binding": "Its P is bonded to 1 Ti of the surface.", "closest_bonds": ["adsorbate P (which had bonds to 3 H) to surface Ti (which had 3 N and 3 O among its neighbours), 2.66 Å"], "energy_from_the_same_zero_eV": -0.15}], "structure": {"about": "In Å, from the slab's nearest atom, with z along the outward normal.", "cell_ang": [[10.347, 0.0, 0.0], [-5.174, 8.961, 0.0], [0.0, 0.0, 26.0]], "adsorbate": ["P 2.80 0.62 2.97", "H 2.44 0.49 4.34", "H 2.53 2.01 2.95", "H 1.51 0.28 2.51"], "nearest_atoms_of_the_slab": ["O 0.00 0.00 0.00", "O 2.58 1.50 0.00", "O 2.58 -1.50 0.00", "Ti 0.86 1.50 -0.93", "O 2.59 4.48 0.00", "O 5.18 0.00 0.00", "Ti 0.87 -1.48 -0.93", "Ti 3.46 0.01 -0.92", "O 0.00 2.99 0.00", "O 5.17 2.99 0.00"]}}, "as_the_other_functionals_relaxed_it": {"rev-vdW-DF2": {"lattice_longer_by_percent": 0.1, "distance_from_its_P_to_Ti_ang": 4.06}, "vdW-DF2": {"lattice_longer_by_percent": 2.5, "distance_from_its_P_to_Ti_ang": 4.14}}, "orbital_levels_from_the_vacuum_eV": {"about": "An empty level within 1.2 eV of the vacuum is left out.", "r²SCAN+rVV10": {"free_adsorbate": {"highest_filled": -6.95}}}, "runs_below": "They are those on the slab with its adsorbate, and any that ran out of memory. The references' had like inputs, and are left out with their warnings. The first steps were stopped after six on purpose, which the DFT code can call a failure.", "run_times": ["relaxations with a learned potential, and not DFT (112 atoms): 17 s on one shared H100.", "search for poses with the learned potential PET-MAD-S 1.6.0 and D3 (112 atoms): 696 s on 16 vCPUs (Intel Xeon).", "r²SCAN+rVV10 first steps from several poses in the DFT code, 3 runs (112 atoms): 387 to 920 s each on 8 vCPUs (AMD EPYC).", "r²SCAN+rVV10 relaxation, 3 runs (112 atoms): 93 to 116 s each on 8 vCPUs (AMD EPYC).", "r²SCAN+rVV10 forces at displaced structures, for vibrations, in the DFT code (112 atoms): 2,261 s on 8 vCPUs (Intel Xeon).", "r²SCAN+rVV10 single point, 4 runs (112 atoms): 403 to 630 s each on 8 vCPUs (AMD EPYC).", "rev-vdW-DF2 relaxation (112 atoms): 185 s on 8 vCPUs (AMD EPYC).", "rev-vdW-DF2 single point (112 atoms): 144 s on 8 vCPUs (AMD EPYC).", "vdW-DF2 relaxation (112 atoms): 353 s on 8 vCPUs (AMD EPYC).", "vdW-DF2 single point (112 atoms): 163 s on 8 vCPUs (AMD EPYC)."]}